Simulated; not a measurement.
{"molecule": "GeH2I2", "what": "The cross section and rate for the ionisation of diiodogermane by electrons, with its polarisability, in the gas", "formula": "H2GeI2", "about": "Each species is calculated as one molecule in vacuum, in its lowest form found. Molecules are chosen to fill series, and some have never been made.", "series": ["The ions of MH2I2, in the gas", "The ions of GeI2X2, in the gas", "The ions of GeH2X2, in the gas", "The ions of GeHₙI2, in the gas", "The ions of GeH₄₋ₙIₙ, in the gas", "The ions of GeH2Iₙ, in the gas"], "method": {"structure": "The lowest form found of the neutral, a singlet, from starts that the learned potential OrbMol-v2 proposed. It was relaxed in ωB97X-D3(BJ), in PySCF.", "cross_section": "The binary-encounter-Bethe (BEB) model of Kim and Rudd (Phys. Rev. A 50, 3954), a formula with no fitted constant, on the binding and kinetic energies of Hartree–Fock orbitals from PySCF 2.15.1. Those are in def2-TZVP. The level with the largest share (92%) of the orbital that ωB97X-D3(BJ)'s ion lacks is moved to ωB97M-V's vertical ionisation energy, as is any that lies above that, and the others keep Hartree–Fock's energies, which are often too deep. The rates depend strongly on those levels, so they're rougher than the peak. It's the total over all the ions that a collision gives, but leaves out excitation followed by autoionisation. Orbitals of like energies are listed together. Atoms beyond Ne have that basis uncontracted, and SBKJC core potentials, after Huo and Kim (Chem. Phys. Lett. 319, 576). Ionisation from those cores is left out.", "on_G₀W₀'s_levels": "The same sum, on ωB97X-D3(BJ)'s orbitals in that basis, with their binding energies from PySCF's G₀W₀ (density-fitted, by analytic continuation), and with no level moved. Each estimates a band of the photoelectron spectrum, without spin–orbit coupling, though beyond about 20 eV a real band often breaks up into satellites. Levels that DFT puts deeper than 40 eV only keep DFT's energies, and are marked so. A level's make-up is Löwdin's, in the free atoms' orbitals.", "dipole_and_polarisability": "ωB97M-V without its VV10 term, in PySCF, with all electrons in x2c-TZVPPall and diffuse functions. The polarisability is the electronic part alone, from the dipole in small static fields."}, "checks_against_measurements": ["On 13 measured peak cross sections of main-group molecules (etchants, CO2 and halides of Si, Ga, Ge and Sn), BEB on Hartree–Fock's levels is off by a mean of 1.54 Å² (20.6%), and it misses the limits that were set beforehand (20% in values, 50% in their differences, and 85% of those with the right sign). Its mean signed error is -9.8%, and its largest is 3.71 Å². Its differences between related molecules are 38% off, and 10 of the 11 that are clearly not zero have the right sign. On those 13, BEB on G₀W₀'s levels is off by 22.7%, and misses the limits too. On 7 more (alcohols, oxides of nitrogen and C2H2), which are too few to judge, the two are off by 12.5% and 20.6%, or 16.1% and 19.5% with a rough value for SiMe4.", "The rates, and the cross sections away from the peak, aren't checked.", "On 240 measured photoelectron bands up to 20 eV, of 50 small closed-shell molecules with no metal (matched in order), G₀W₀ is off by a mean of 0.24 eV (1.6%) and at most 1.0 eV, which passes the limit of 3% that was set beforehand. On 58 measured first bands of closed shells, many with heavy atoms, G₀W₀ is off by a mean of 0.15 eV (1.3%) and at most 0.5 eV, which passes the limit of 3% that was set beforehand. Radicals' aren't checked.", "On 16 measured polarisabilities (of hydrides, halides, three metallocenes and OsO4), ωB97M-V is off by a mean of 0.31 Å³ (3.6%), which passes the limit of 6% that was set beforehand, as do its trends. It had no case like this one, so this counts as unchecked."], "vertical_ionisation_energy_eV": {"ωB97M-V": 9.47, "PBE0-D3(BJ)": 9.22, "r²SCAN-D4": 9.13, "B2GP-PLYP-D3(BJ)": 9.34, "CCSD(T)": 9.44}, "Hartree–Fock_orbitals_[binding_eV,kinetic_eV,electrons]": [[10.1, 13.9, 2, "moved to the ionisation energy"], [10.4, 13.3, 4], [10.6, 13.2, 2], [12.3, 13.2, 2], [13.0, 12.8, 2], [14.3, 13.1, 2], [19.7, 10.8, 2], [24.3, 10.3, 2], [25.4, 8.6, 2]], "BEB_cross_section_Å²": {"10 eV": 0.12, "12 eV": 1.42, "15 eV": 4.13, "20 eV": 7.93, "30 eV": 12.2, "50 eV": 14.4, "70 eV": 14.2, "100 eV": 12.9, "200 eV": 9.29, "500 eV": 5.06, "1000 eV": 2.97}, "its_peak": {"eV": 54, "Å²": 14.5}, "BEB_rate_coefficient_for_Maxwellian_electrons_m³_per_s": {"kT = 2 eV": {"value": 6.9e-16, "with_the_methods'_highest_and_lowest_ionisation_energies": [6.9e-16, 7.5e-16]}, "kT = 3 eV": {"value": 5.1e-15, "with_the_methods'_highest_and_lowest_ionisation_energies": [5.1e-15, 5.4e-15]}, "kT = 5 eV": {"value": 2.9e-14, "with_the_methods'_highest_and_lowest_ionisation_energies": [2.9e-14, 3e-14]}, "kT = 10 eV": {"value": 1.3e-13, "with_the_methods'_highest_and_lowest_ionisation_energies": [1.3e-13, 1.3e-13]}}, "on_G₀W₀'s_levels": {"G₀W₀_levels_[binding_eV,kinetic_eV,electrons,make-up]": [[9.7, 14.1, 2, "100% I 5p"], [10.1, 13.6, 4, "94% I 5p"], [10.3, 13.4, 2, "94% I 5p"], [11.9, 13.3, 2, "71% I 5p, 23% Ge 4p"], [12.4, 12.8, 2, "49% I 5p, 29% Ge 4p"], [13.5, 13.0, 2, "46% H 1s, 43% Ge 4p"], [18.1, 10.9, 2, "38% Ge 4s, 25% H 1s"], [21.2, 10.6, 2, "88% I 5s"], [22.2, 8.7, 2, "71% I 5s"]], "BEB_cross_section_Å²": {"10 eV": 0.0536, "12 eV": 1.61, "15 eV": 4.62, "20 eV": 8.62, "30 eV": 13.2, "50 eV": 15.5, "70 eV": 15.1, "100 eV": 13.7, "200 eV": 9.83, "500 eV": 5.33, "1000 eV": 3.12}, "its_peak": {"eV": 54, "Å²": 15.5}, "BEB_rate_coefficient_for_Maxwellian_electrons_m³_per_s": {"kT = 2 eV": 7.7e-16, "kT = 3 eV": 5.7e-15, "kT = 5 eV": 3.2e-14, "kT = 10 eV": 1.4e-13}, "agreement": "Its first level, at 9.74 eV, is within 1% of ωB97M-V's vertical ionisation energy without its spin–orbit shift. Its peak is 7% above that on Hartree–Fock's levels, and its rate at kT = 3 eV is 11% above theirs."}, "in_ωB97M-V": {"dipole_moment_D": 1.31, "mean_polarisability_Å³": 15.3}, "atoms_in_ωB97X-D3(BJ)_Å": "Ge 0.000 0.000 0.000; H -0.040 1.124 -1.032; H -0.901 0.256 1.205; I 2.330 -0.246 0.804; I -0.708 -2.110 -1.088", "run_times": ["ωB97X-D3(BJ) relaxations of a neutral species, with its vibrations, and its single points in four functionals and with spin–orbit coupling, and its ions at that structure, its Hartree–Fock orbitals and its dipole in small fields, in PySCF (5 atoms): 478 s on 4 vCPUs (AMD EPYC).", "ωB97X-D3(BJ) single points of a neutral and its cation, with the neutral's Hartree–Fock orbitals and G0W0 levels, in PySCF (5 atoms): 35 s on 4 vCPUs (Intel Xeon)."]}